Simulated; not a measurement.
{"property": "hyperfine couplings of a paramagnetic defect, as ESR and ENDOR would see them", "host": "crystalline InGaZnO₄, with Ga and Zn ordered in rows", "formula": "InGaZnO4", "defect": "Sn on a site of In next to a vacancy of Zn", "symbol": "Sn_In–v_Zn", "charge": 0, "spin_S": "1/2", "lies_on": "site 1 of In's 2 kinds (6 O at a mean 2.19 Å in the crystal)", "method": "Every coupling is calculated by DFT, and not measured, in the plane-wave PAW program VASP 6.6.1 (a patched build), with the tensors as in Szász, Hornos, Marsman and Gali (Phys. Rev. B 88, 075202). Each is under its method's name: the screened hybrid HSE06; DD-PBE0, an unscreened hybrid with a share of 1/ε∞ = 0.247 of exact exchange (with ε∞ from r²SCAN in our DFT code); the meta-GGA r²SCAN; or the GGA PBEsol. With less exact exchange a trapped carrier tends to spread further. The cell has 168 sites, on r²SCAN's lattice from our DFT code, with the Γ point alone, a cutoff of 405 eV and the PAW files Ga_d_GW, In_d, O, Sn_d_GW and Zn_GW. The starting structure and the spin came from an earlier search over sites, shapes and spins, in r²SCAN and HSE06 in our DFT code. HSE06 relaxed it at that spin, aiming at forces under 0.05 eV/Å. Each method was then made self-consistent at that one structure and spin, from HSE06's orbitals. The contact term includes VASP's perturbative term for the core's polarisation at O, which VASP finds with a GGA's potential in every method. It leaves out the frozen core's polarisation at Ga, In, Sn and Zn. The calculation is scalar-relativistic, with no spin–orbit coupling, and so has no g shift and no orbital term. It has no vibrations either. Nuclear spins, moments and abundances are from EasySpin's table, after Stone (IAEA INDC(NDS)-0658 and 0650). For Zn the quadrupole moment is from Stone's later table (INDC(NDS)-0833).", "lab_check": "For nuclei other than transition-metal guests' own, the method passed its check against 73 measured couplings of 45 centres: HSE06's median error in a coupling's size was 7%, with 65 within 30%. DD-PBE0's was 7%, r²SCAN's 10% and PBEsol's 19%. HSE06's median error in 16 measured quadrupole couplings' sizes was 8%, and 58 of 71 centres had the point group of their source's model. Signs weren't checked, and many of the measured values were read from abstracts or from others' tables. Another 8 measured centres have no finished calculation.", "known_error": "In tests in HSE06 on a few centres, the largest coupling of the atom with the most spin changed by up to 7% in a cell twice as large (5 centres, in SiC, AlN, Si₃N₄ and HfO₂), by up to 3% with a higher cutoff and finer grids (9 centres), and by under 1% when relaxed further (10). In the first two of those tests, weaker couplings changed by up to 11% and 6%. All of those were at the Γ point. For five more centres in smaller cells of InGaZnO₄, In₂O₃ and ZnO, three of them at a mean-value point, the higher cutoff and finer grids changed none by over 4%. In narrower gaps the spin reaches further, and the errors are larger: for Se⁺ in Si, in PBEsol, 512 sites on a mesh changed the nearest Si's coupling by about 20%, and a weaker one by over a factor of two. Each PAW file was tested on a few small radicals or free ions, against all-electron X2C in PySCF in the same functional, with the coupling's operator by our own code. Each isotope below has VASP's error in a for the worst test with s-like spin, and for the worst with pure p or d spin, whose a comes from polarisation alone, where there was such a test. Those errors are percentages of the all-electron HSE06 value, and a positive one lies on the side away from zero. With p or d spin, much of r²SCAN's and PBEsol's difference from HSE06 in a is this error in the core's treatment, so b and the atoms' spins compare the functionals more fairly. The field gradients weren't tested in that way. Quadrupole couplings of B, Zn, Ga, Ge and In may be somewhat off. Searching 61 defects again, with three times the random moves, found a lower state at 7 of their 183 stable charges (4%).", "definitions": "Couplings are for H = S·A·I, with the state's whole spin S, and include the sign of the isotope's magnetic moment. The isotropic part a is the contact term. The axial part b is half of the dipolar principal value of largest size, so an axial tensor has a + 2b along its axis and a − b across it. At g = 2, 28.0 MHz splits a line by 1 mT. Vzz is the electric field gradient's principal value of largest size, and η is |Vxx − Vyy|/|Vzz|. In the methods other than HSE06, b and Vzz are from the principal values whose axes lie nearest to HSE06's. An atom's spin is the net spin, in electrons, of all the space that is nearer to it than to any other atom, so a vacancy's is shared among its neighbours. The parts by angular momentum are those within its PAW sphere, which misses much of a diffuse orbital and can take in some of a neighbour's. Places are in Å from the defect's middle. They and the axes are in the Cartesian frame of the primitive cell below. A small v is a vacancy.", "notes": ["In the search this charge was never the lowest, at any Fermi level in the gap, so it would be seen only out of equilibrium, as after light or irradiation.", "In PBEsol the electrons didn't converge, or VASP stopped with an error, so no values are given there."], "structure_in_HSE06": {"in_words": "One Sn lies on a 6-fold site of In, with 6 O at 2.02 to 2.15 Å. A 5-fold site of Zn is empty, 3.50 Å from the Sn.", "atoms_as_element_x_y_z_spin": ["Sn 0.00 0.94 -1.48 0.00", "O -0.01 -0.87 -0.58 0.02", "O 1.79 -1.88 1.78 0.86", "O 0.06 1.07 1.97 0.00", "O -1.60 1.85 -0.53 0.00", "O 1.61 0.11 -2.52 0.00", "O 0.02 2.77 -2.49 0.00", "O 1.58 1.87 -0.40 0.00", "O -1.83 -1.99 1.81 0.00", "O -1.59 0.07 -2.63 0.00", "O 0.11 -0.91 3.99 0.00"]}, "spin_on_all_atoms_by_element": {"HSE06": {"Ga": -0.01, "In": 0.0, "O": 1.01, "Sn": 0.0, "Zn": 0.01}, "DD-PBE0": {"Ga": -0.01, "In": 0.0, "O": 1.01, "Sn": 0.0, "Zn": 0.01}, "r²SCAN": {"Ga": -0.02, "In": 0.0, "O": 1.0, "Sn": 0.0, "Zn": 0.02}}, "isotopes": {"¹¹⁹Sn": {"I": "1/2", "γ/2π_MHz/T": -15.966, "natural_abundance_percent": 8.59, "tests_on_radicals": {"with s-like spin": {"all_electron_a_in_HSE06_MHz": -4108, "VASP's_error_percent": {"HSE06": -2, "r²SCAN": -3, "PBEsol": 4}}, "with pure p spin": {"all_electron_a_in_HSE06_MHz": -1134, "VASP's_error_percent": {"HSE06": -9, "r²SCAN": -22, "PBEsol": 8}}, "VASP's_error_in_b_in_HSE06_percent": 0}}, "¹⁷O": {"I": "5/2", "γ/2π_MHz/T": -5.774, "Q_barn": -0.0256, "natural_abundance_percent": 0.038, "tests_on_radicals": {"with s-like spin": {"all_electron_a_in_HSE06_MHz": -275, "VASP's_error_percent": {"HSE06": 3, "r²SCAN": 15, "PBEsol": 6}}, "with pure p spin": {"all_electron_a_in_HSE06_MHz": -58.8, "VASP's_error_percent": {"HSE06": 5, "r²SCAN": 69, "PBEsol": 19}}, "VASP's_error_in_b_in_HSE06_percent": 2}}, "⁶⁹Ga": {"I": "3/2", "γ/2π_MHz/T": 10.248, "Q_barn": 0.171, "natural_abundance_percent": 60.108, "tests_on_radicals": {"with s-like spin": {"all_electron_a_in_HSE06_MHz": 1783, "VASP's_error_percent": {"HSE06": -1, "r²SCAN": -3, "PBEsol": 0}}, "with pure p spin": {"all_electron_a_in_HSE06_MHz": -310, "VASP's_error_percent": {"HSE06": 22, "r²SCAN": 31, "PBEsol": 5}}, "VASP's_error_in_b_in_HSE06_percent": -2}}, "⁶⁷Zn": {"I": "5/2", "γ/2π_MHz/T": 2.669, "Q_barn": 0.122, "natural_abundance_percent": 4.1, "tests_on_radicals": {"with s-like spin": {"all_electron_a_in_HSE06_MHz": 577, "VASP's_error_percent": {"HSE06": -2, "r²SCAN": -1, "PBEsol": 0}}, "VASP's_error_in_b_in_HSE06_percent": 3}}, "¹¹⁵In": {"I": "9/2", "γ/2π_MHz/T": 9.386, "Q_barn": 0.77, "natural_abundance_percent": 95.71, "tests_on_radicals": {"with s-like spin": {"all_electron_a_in_HSE06_MHz": 3007, "VASP's_error_percent": {"HSE06": -3, "r²SCAN": 0, "PBEsol": 1}}, "with pure p spin": {"all_electron_a_in_HSE06_MHz": -489, "VASP's_error_percent": {"HSE06": -3, "r²SCAN": 2, "PBEsol": -2}}, "VASP's_error_in_b_in_HSE06_percent": 0}}}, "about_the_shells": "No symmetry was imposed on the runs. The approximate point group has those of the crystal's operations that keep the nearby atoms within 0.07 Å (0.2 Å in a flexible network, if its bonds match), and the main spins and their couplings within 15%, in HSE06 or on a mesh if one was run. Spins and tensors are averaged over it, since the supercell and its k-point often have less symmetry than the defect. Where they split like nuclei by more than that, the group found is too low. A shell is the nuclei of one element that lie about as far from the defect's middle and whose principal values match within about 5% of the largest, by symmetry or by chance. Its values are their mean, and its place, neighbours and axis are those of one of them. Only the defect's own atoms, those with the most spin and the most strongly coupled are given, and none that lies nearly as close to the defect's image in the next cell. The values are for one frozen structure, whose spin can be gathered on fewer atoms than ESR finds. A real centre that hops or tunnels between like distortions shows their average, and one on another of the host's sites may differ.", "approximate_point_group": "C1", "shells": [{"nucleus": "¹¹⁹Sn", "count": 1, "role": "the defect's own", "place_Å": "0.00 0.94 -1.48", "from_the_nearest_atom_with_the_most_spin_Å": 4.66, "neighbours": "6 O at 2.02 to 2.15 Å", "spin_on_each_atom": {"HSE06": 0.0, "DD-PBE0": 0.0, "r²SCAN": 0.0}, "isotropic_a_MHz": {"HSE06": 15.9, "DD-PBE0": 15.1, "r²SCAN": 29.0}, "axial_b_MHz": {"HSE06": -0.55, "DD-PBE0": -0.54, "r²SCAN": -0.64}, "principal_values_in_HSE06_MHz": [16.5, 16.4, 14.8], "axis_of_b_in_HSE06": "-0.13 0.88 -0.46"}, {"nucleus": "¹⁷O", "count": 1, "role": "the one with the most spin in HSE06", "place_Å": "1.79 -1.88 1.78", "neighbours": "1 Ga at 1.89 Å and 1 Zn at 1.99 Å", "spin_on_each_atom": {"HSE06": 0.862, "DD-PBE0": 0.863, "r²SCAN": 0.778}, "spin_in_its_sphere_in_HSE06": {"s": 0.012, "p": 0.691}, "isotropic_a_MHz": {"HSE06": -46.5, "DD-PBE0": -45.2, "r²SCAN": -93.7}, "core's_part_of_a_in_HSE06_MHz": 110, "axial_b_MHz": {"HSE06": -128, "DD-PBE0": -128, "r²SCAN": -117}, "principal_values_in_HSE06_MHz": [-303, 82.2, 81.0], "axis_of_b_in_HSE06": "0.52 -0.27 0.81", "quadrupole_coupling_eQVzz/h_MHz": {"HSE06": -14.0, "DD-PBE0": -14.0, "r²SCAN": -12.2}, "η_in_HSE06": 0.4}, {"nucleus": "⁶⁹Ga", "count": 1, "place_Å": "3.36 -0.87 1.50", "from_the_nearest_atom_with_the_most_spin_Å": 1.89, "neighbours": "5 O at 1.86 to 2.17 Å", "spin_on_each_atom": {"HSE06": -0.009, "DD-PBE0": -0.009, "r²SCAN": -0.01}, "spin_in_its_sphere_in_HSE06": {"s": -0.006, "p": -0.01, "d": 0.003}, "isotropic_a_MHz": {"HSE06": -99.1, "DD-PBE0": -98.4, "r²SCAN": -100}, "axial_b_MHz": {"HSE06": -1.03, "DD-PBE0": -1.02, "r²SCAN": -1.2}, "principal_values_in_HSE06_MHz": [-101, -99.1, -97.2], "quadrupole_coupling_eQVzz/h_MHz": {"HSE06": -14.5, "DD-PBE0": -14.5, "r²SCAN": -13.3}, "η_in_HSE06": 0.17}, {"nucleus": "⁶⁹Ga", "count": 1, "place_Å": "1.65 -1.85 4.18", "from_the_nearest_atom_with_the_most_spin_Å": 2.41, "neighbours": "4 O at 1.82 to 1.89 Å", "spin_on_each_atom": {"HSE06": -0.005, "DD-PBE0": -0.005, "r²SCAN": -0.006}, "spin_in_its_sphere_in_HSE06": {"s": -0.003, "p": -0.005, "d": 0.002}, "isotropic_a_MHz": {"HSE06": -54.0, "DD-PBE0": -54.3, "r²SCAN": -54.3}, "axial_b_MHz": {"HSE06": 1.05, "DD-PBE0": 1.05, "r²SCAN": 0.96}, "principal_values_in_HSE06_MHz": [-55.7, -54.3, -51.9], "axis_of_b_in_HSE06": "0.62 -0.09 0.78", "quadrupole_coupling_eQVzz/h_MHz": {"HSE06": -19.4, "DD-PBE0": -19.5, "r²SCAN": -18.4}, "η_in_HSE06": 0.66}, {"nucleus": "¹⁷O", "count": 1, "place_Å": "3.22 -0.99 3.66", "from_the_nearest_atom_with_the_most_spin_Å": 2.53, "neighbours": "2 Ga at 1.87 to 2.17 Å and 2 Zn at 2.00 to 2.02 Å", "spin_on_each_atom": {"HSE06": 0.076, "DD-PBE0": 0.076, "r²SCAN": 0.094}, "spin_in_its_sphere_in_HSE06": {"s": 0.002, "p": 0.07}, "isotropic_a_MHz": {"HSE06": -12.6, "DD-PBE0": -12.5, "r²SCAN": -13.8}, "core's_part_of_a_in_HSE06_MHz": 11.5, "axial_b_MHz": {"HSE06": -13.9, "DD-PBE0": -13.9, "r²SCAN": -16.6}, "principal_values_in_HSE06_MHz": [-40.4, 1.4, 1.2], "axis_of_b_in_HSE06": "0.50 0.45 0.74", "quadrupole_coupling_eQVzz/h_MHz": {"HSE06": -2.8, "DD-PBE0": -2.8, "r²SCAN": -2.71}, "η_in_HSE06": 0.19}, {"nucleus": "⁶⁷Zn", "count": 1, "place_Å": "1.62 -3.84 1.46", "from_the_nearest_atom_with_the_most_spin_Å": 1.99, "neighbours": "4 O at 1.97 to 1.99 Å", "spin_on_each_atom": {"HSE06": 0.001, "DD-PBE0": 0.001, "r²SCAN": 0.006}, "spin_in_its_sphere_in_HSE06": {"s": -0.004, "p": -0.006, "d": 0.01}, "isotropic_a_MHz": {"HSE06": -15.7, "DD-PBE0": -15.6, "r²SCAN": -16.4}, "axial_b_MHz": {"HSE06": -1.13, "DD-PBE0": -1.13, "r²SCAN": -1.64}, "principal_values_in_HSE06_MHz": [-17.9, -14.7, -14.4], "axis_of_b_in_HSE06": "0.72 0.12 -0.69", "quadrupole_coupling_eQVzz/h_MHz": {"HSE06": 8.74, "DD-PBE0": 8.77, "r²SCAN": 8.53}, "η_in_HSE06": 0.37}, {"nucleus": "¹⁷O", "count": 1, "place_Å": "1.73 -3.69 3.79", "from_the_nearest_atom_with_the_most_spin_Å": 2.71, "neighbours": "2 Ga at 1.89 to 1.91 Å and 1 Zn at 2.04 Å", "spin_on_each_atom": {"HSE06": 0.029, "DD-PBE0": 0.029, "r²SCAN": 0.035}, "spin_in_its_sphere_in_HSE06": {"s": 0.001, "p": 0.027}, "isotropic_a_MHz": {"HSE06": -2.77, "DD-PBE0": -2.65, "r²SCAN": -2.14}, "core's_part_of_a_in_HSE06_MHz": 4.6, "axial_b_MHz": {"HSE06": -5.87, "DD-PBE0": -5.86, "r²SCAN": -6.73}, "principal_values_in_HSE06_MHz": [-14.5, 3.27, 2.94], "axis_of_b_in_HSE06": "-0.12 -0.66 0.75", "quadrupole_coupling_eQVzz/h_MHz": {"HSE06": 4.59, "DD-PBE0": 4.6, "r²SCAN": 4.46}, "η_in_HSE06": 0.69}, {"nucleus": "¹¹⁵In", "count": 1, "place_Å": "1.62 -1.88 -1.52", "from_the_nearest_atom_with_the_most_spin_Å": 3.3, "neighbours": "6 O at 2.13 to 2.24 Å", "spin_on_each_atom": {"HSE06": -0.001, "DD-PBE0": -0.001, "r²SCAN": -0.001}, "spin_in_its_sphere_in_HSE06": {"p": -0.001}, "isotropic_a_MHz": {"HSE06": -6.56, "DD-PBE0": -7.24, "r²SCAN": -7.42}, "axial_b_MHz": {"HSE06": 0.12, "DD-PBE0": 0.12, "r²SCAN": 0.14}, "principal_values_in_HSE06_MHz": [-6.77, -6.6, -6.31], "axis_of_b_in_HSE06": "-0.08 -0.59 0.80", "quadrupole_coupling_eQVzz/h_MHz": {"HSE06": 203, "DD-PBE0": 203, "r²SCAN": 193}, "η_in_HSE06": 0.82}], "agreement_between_methods": {"about": "Each is against HSE06. The overlap is 1 − Σ|s − s′|/Σ(|s| + |s′|) over all atoms, and is 1 where their spins are the same. The counts and the mean are over the shells above that have a principal value of 5 MHz or more in HSE06, and the mean is of the changes' sizes, in the principal value whose axis lies nearest to that of HSE06's largest. DD-PBE0 has nearly HSE06's share of exact exchange in this host, so their agreement is little test.", "DD-PBE0": {"overlap_of_the_atoms'_spins": 1.0, "shells_with_the_same_sign_of_a": "8 of 8", "same_strongest_shell": true, "mean_change_in_the_largest_principal_value_percent": 2}, "r²SCAN": {"overlap_of_the_atoms'_spins": 0.92, "shells_with_the_same_sign_of_a": "8 of 8", "same_strongest_shell": true, "mean_change_in_the_largest_principal_value_percent": 17}}, "host_crystal": {"space_group": "P2/m", "primitive_cell_Å": ["6.6346 0.0248 0.0275", "-1.6479 2.8543 0.0000", "1.6985 0.9806 8.6074"], "supercell_matrix": [[-2, -3, 1], [0, 3, -1], [-1, -3, -1]], "nearest_image_Å": 13.2}, "run_times": ["a rough start in PBEsol or PBEsol+U, an HSE06 relaxation, and the couplings in HSE06 and then in the three other methods, in VASP (167 atoms): 17,733 s on 32 vCPUs (Intel Xeon)."]}